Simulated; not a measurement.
{"formula": "SrRhIrP2", "space_group": "P3_221", "property": "refractive index and optical absorption", "method": {"name": "r²SCAN by independent particles, moved to HSE06's gap, without excitons, local fields, phonons or spin–orbit coupling", "program": "dft", "known_error": "In our tests on 54 crystals with direct gaps over 1.2 eV, it missed the refractive index measured below the gap by 3% on average, while Abbe numbers were about a quarter too high, and absorption near the edge was often only half the measured."}, "notes": ["If p, d or f levels of Ir form a band edge, spin–orbit coupling mixes them, which can brighten a weak or forbidden transition, though not one that parity forbids.", "The onsets share the error of HSE06's gap. In our tests on 13 compounds of Ru, Rh or Os without moments, to which it gave under 2.3 eV, HSE06's gap was always wider than the measured one, by 0.35 eV on average.", "Coordinates of k are in the reciprocal axes of the conventional cell."], "caution": "Some of these results are doubtful; see the notes after them.", "values": {"refractive_index_at_long_wavelengths": 5.51, "electronic_permittivity": 30.4, "refractive_index_at_589_nm": 3.77, "refractive_index_at_589_nm_by_polarisation": {"across c": 4.15, "along c": 3.0}, "birefringence_at_long_wavelengths": 0.323, "birefringence_at_589_nm": 1.157, "abbe_number": null, "onset_of_direct_absorption_at_1_per_μm_eV": 0.63, "onset_above_band_gap_eV": 0.02, "onset_of_direct_absorption_at_10_per_μm_eV": 0.82, "direct_absorption_at_589_nm_per_μm": 67, "efficiency_of_an_ideal_solar_cell_0.5_μm_thick_by_direct_absorption_percent": 19.5}, "structure": {"cell": {"a": 6.729, "c": 7.075}, "sites": [["Sr", "3a", 0.4013, 0, "2/3"], ["Rh", "3a", 0.8716, 0, "2/3"], ["Ir", "3b", 0.4855, 0, "1/6"], ["P", "6c", 0.1216, 0.7831, 0.0404]], "relaxed_in": "r²SCAN", "starting_structure": "a calculated one, made by putting other elements into a structure from the Materials Project or the Crystallography Open Database and relaxing it with the learned potential PET-OMat"}, "ground_state": {"method": "r²SCAN", "program": "dft", "energy_above_hull_meV_per_atom": 0, "magnetic_order": "none"}, "notes_on_the_results": {"notes": ["Every transition is moved up by 0.21 eV, which makes the least direct gap 0.62 eV, as in HSE06. That is also its band gap.", "The transition across r²SCAN's least direct gap, at a point near k = (0.22, 0, 0.11), is weak: its Kane energy 2|p|²/m is 0.16 eV, as a mean over polarisations (0.19 across c and 0.09 along c). The first transition at that point whose mean Kane energy is 1 eV or more lies 2.85 eV higher.", "The polarisations' onsets lie close together: their spread, from where one reaches 1 per μm to where all do, is 0.03 eV.", "Up to 8 eV, the mean ε₂, smoothed by 0.1 eV, has a peak of 34 at 1.2 eV.", "Light of 589 nm lies above the direct gap, so the index there is the real part of a complex one, which we haven't tested and which can change fast with the wavelength. The mean index doesn't rise from 656 nm to 486, where it is 4.16 and 3.01, so it has no Abbe number.", "Sunlight (AM1.5G) offers 61.7 mA/cm² above the band gap of 0.62 eV, of which a film 500 nm thick on a mirror, with no reflection at its front, absorbs 61.3. With only the radiative loss of a perfect absorber with that gap, a film's efficiency would be 19.5%.", "Spin–orbit coupling, which is left out, narrows the least direct gap by 0.06 eV, and may move the onsets by as much.", "The remaining notes are on the crystal's structure and ground state.", "In r²SCAN, a gap as narrow as this crystal's is often half the real one, or less."]}, "run_times": {"this_property": ["HSE06 single point with band energies (15 atoms, 4×4×4 k-mesh, bands at 4 k-points): 51 s on 16 vCPUs (AMD EPYC).", "r²SCAN single point with independent-particle optics (15 atoms, 135 k-points, 181 bands, k·p interpolation between the k-points): 1.9 min on 4 vCPUs (AMD EPYC).", "r²SCAN single point with independent-particle optics (15 atoms, 135 k-points, 1 k-point for the optics, 64 empty bands): 53 s on 4 vCPUs (AMD EPYC).", "Together these used 25 vCPU-minutes."]}}